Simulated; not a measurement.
{"formula": "RhPaTe2", "space_group": "P2_1/m", "property": "Bader charges", "method": {"name": "r²SCAN+rVV10, with Bader's analysis of the density", "program": "our DFT code", "known_error": "In our tests on over 100 crystals, our DFT code's and VASP's mean charges of an element differed by 0.01 e in the median, and by about 0.3 e at most, in perchlorates, where our DFT code's match a calculation with all the electrons."}, "notes": ["Sites are numbered by element in the order of the structure's list, and are given only where an element's atoms differ by 0.05 e or more.", "A Bader charge is not an oxidation state: in a salt it's usually smaller, and in an alloy it also counts how the atoms share the space.", "Our own script averages the atoms' charges, and gives any maximum of the density on a bond between two like atoms of a non-metal or metalloid to those atoms.", "The values leave out spin–orbit coupling.", "The remaining notes are on the crystal's structure and ground state.", "Few compounds of Pa have been made, so a missing competing phase is likelier than usual."], "caution": "The crystal's structure or ground state is in some doubt; see the notes after the results.", "values": {"mean_charges_e": {"Rh": -0.72, "Pa": 1.76, "Te": -0.52}, "charges_of_unlike_sites_e": {"Te1": -0.6, "Te2": -0.45}, "mean_basin_volumes_Å3": {"Rh": 19.2, "Pa": 20.4, "Te": 38.2}}, "structure": {"cell": {"a": 4.066, "b": 7.382, "c": 7.74, "beta": 87.95}, "sites": [["Rh", "2e", 0.4402, 0.25, 0.8898], ["Pa", "2a", 0, 0, 0], ["Te", "2e", 0.5334, 0.25, 0.2293], ["Te", "2e", 0.9556, 0.25, 0.6607]], "relaxed_in": "r²SCAN+rVV10", "starting_structure": "a calculated one from the Open Quantum Materials Database"}, "ground_state": {"method": "r²SCAN+rVV10", "program": "our DFT code", "energy_above_hull_meV_per_atom": 33, "magnetic_order": "none"}, "notes_on_the_results": {"notes": ["The remaining notes are on the crystal's structure and ground state.", "In r²SCAN+rVV10, a gap as narrow as this crystal's is often half the real one, or less."]}, "run_times": {"this_property": ["Our DFT code, r²SCAN+rVV10 single point with Bader charges (8 atoms, 168 k-points): 77 s on 4 vCPUs (Intel Xeon)."]}}